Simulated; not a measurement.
{"formula": "Y2RhZn3", "space_group": "Cm", "property": "orbital make-up of the electronic states", "method": {"name": "r²SCAN, with Löwdin's projections of the states", "program": "our DFT code", "known_error": "In our tests on 61 crystals, our DFT code and VASP agreed within 0.05 eV on a centre and 1 point on a share nine times in ten, but another choice of orbitals often changes a share by 10 to 60% of itself, and typically moves a centre by 0.1 eV, or by 0.3 for an early metal's d and 0.7 for a metal's p."}, "notes": ["Our DFT code projects the states on free atoms' orbitals, made orthogonal by Löwdin's method, and our own script averages over energy, so counts and shares are approximate.", "A shell's centre is the mean energy of the middle 80% of its filled states, over all its element's atoms, and its marks are the means around their 10% and 90% points. Its count includes its share of the bonds, so a formally empty shell has one too.", "In our tests against measurement (in arXiv:1505.05245 and arXiv:2007.11150), r²SCAN put the d states of Zn and Cd 1.6 to 3.2 eV too high.", "Energies are from the Fermi level, and states are counted down to −12 eV, or −17 for Y 4d and Zn 3d. A shell may have gaps between its marks, so its centre is a mean and needn't be a level. Weight in a distant band can pull a mark far out, and the centre too.", "Densities of states are of both spins, and are converged to about 5%, except beside narrow peaks and in dips. Those at the Fermi level are averaged over about 0.1 eV, so beside a steep edge they take in its tail.", "The rest of the states lies in shells that aren't named, such as most elements' outer s, or in no orbital, as between the atoms. Most metals' empty p shells aren't projected on, so their neighbours' counts and shares take in part of that weight.", "The d shell of Y is wide enough to take in part of the neighbours' states, so its weight in the filled states and at the Fermi level can be too high."], "values": {"filled_shells": {"Y 4d": {"electrons_per_atom": 2.4, "centre_eV": -2.09, "lower_mark_eV": -5.4, "upper_mark_eV": -0.2}, "Rh 4d": {"electrons_per_atom": 8.6, "centre_eV": -2.25, "lower_mark_eV": -3.4, "upper_mark_eV": -1.2}, "Zn 3d": {"electrons_per_atom": 9.9, "centre_eV": -7.32, "lower_mark_eV": -7.7, "upper_mark_eV": -7.0}}, "states_at_the_fermi_level_per_eV_per_atom": 0.62, "mean_states_per_eV_per_atom_in_ranges_from_the_fermi_level": {"−1.5 to 0 eV": 0.54, "−0.3 to 0 eV": 0.65, "0 to 0.3 eV": 0.55, "0 to 1.5 eV": 0.62}, "shares_at_the_fermi_level_percent": {"Y 4d": 51, "Rh 4d": 11, "Zn 3d": 1, "the rest": 37}, "states_at_the_fermi_level_per_eV_per_atom_of_its_element": {"Y 4d": 0.95, "Rh 4d": 0.42, "Zn 3d": 0.01}}, "structure": {"cell": {"a": 10.039, "b": 4.324, "c": 6.929, "beta": 130.07}, "sites": [["Y", "2a", 0, 0, 0], ["Y", "2a", 0.102, 0, 0.6067], ["Rh", "2a", 0.3964, 0, 0.6238], ["Zn", "2a", 0.3825, 0, 0.2122], ["Zn", "2a", 0.719, 0, 0.0306], ["Zn", "2a", 0.7181, 0, 0.4162]], "relaxed_in": "r²SCAN", "starting_structure": "a calculated one from the Alexandria database"}, "ground_state": {"method": "r²SCAN", "program": "our DFT code", "energy_above_hull_meV_per_atom": 41, "magnetic_order": "none"}, "notes_on_the_results": {"notes": ["Within 1.5 eV of the Fermi level the density of states, per eV and atom and averaged over about 0.1 eV, is highest (0.81) at +1.40 eV. Within 1.5 eV of the Fermi level it is lowest (0.38) at −1.10 eV."]}, "run_times": {"this_property": ["Our DFT code, r²SCAN single point with density of states (6 atoms, 10×10×10 k-mesh, 17×17×17 k-mesh for the density of states): 82 s on 16 vCPUs (AMD EPYC)."]}}